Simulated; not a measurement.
{"formula": "HoCrBr6", "space_group": "C2", "property": "effective masses", "method": {"name": "r²SCAN+U+rVV10 without spin–orbit coupling or phonons, as the bare bands' conductivity masses, averaged over each edge's carriers at 300 K", "program": "Our DFT code and BoltzTraP2 26.3.1"}, "notes": ["The layers lie in the ab plane.", "A carrier's mass is the harmonic mean over directions.", "The distance to the next band is the least at one k-point, among the states within 0.1 eV of the edge.", "A density-of-states mass is that of one band with both spins which would hold as many carriers.", "Real 4f levels, which are left out, can lie within the gap, and then take the place of a band edge.", "The moments are held in their order, which a real crystal may have lost at 300 K. Another order, even of nearly the same energy, can halve or double a heavy mass.", "These masses can depend strongly on the U, and with the same U two codes differed by a quarter in one of our tests. Real carriers in such a crystal may hop as small polarons, which are left out.", "Coordinates of k are in the reciprocal axes of the conventional cell.", "The remaining notes are on the crystal's structure and ground state.", "Ho is calculated as trivalent, with its 4f electrons held in the core, so their moment and levels are left out. Its PAW file is pslibrary's, regenerated with an added f projector that was set by agreement with VASP.", "In our tests on five chlorides and bromides, the gap in r²SCAN with a U was up to 1.5 eV too narrow.", "r²SCAN+U+rVV10 can choose the wrong magnetic order, or give one to a crystal that really has none."], "caution": "Some of these results are doubtful; see the notes after them.", "values": {"electron_mass_mₑ": 3.1, "electron_masses_by_direction_mₑ": {"at 7° from [101]": 1.4, "along b": 4.8, "at 6° from [10−1]": 20}, "electron_mass_within_layers_mₑ": 4.8, "electron_density_of_states_mass_mₑ": 3.3, "effective_density_of_conduction_states_at_300_K_per_cm3": 1.5e+20, "conduction_bottom_at": "zone-boundary point k = (0, 1, 0.5)", "distance_to_the_next_conduction_band_of_its_spin_eV": 0.07, "distance_to_the_conduction_bottom_of_the_other_spin_eV": 1.42, "hole_mass_mₑ": 2.6, "hole_masses_by_direction_mₑ": {"at 2° from [101]": 1.2, "along b": 3.9, "along [10−1]": 22}, "hole_mass_within_layers_mₑ": 3.6, "hole_density_of_states_mass_mₑ": 2.7, "effective_density_of_valence_states_at_300_K_per_cm3": 1.1e+20, "valence_top_at": "zone-boundary point k = (0, 1, 0)", "distance_to_the_next_valence_band_of_its_spin_eV": 0.05, "distance_to_the_valence_top_of_the_other_spin_eV": 0.08}, "structure": {"cell": {"a": 6.684, "b": 11.565, "c": 6.61, "beta": 109.46}, "sites": [["Ho", "2a", 0, 0, 0], ["Cr", "2a", 0, 0.3326, 0], ["Br", "4c", 0.2279, 0.3325, 0.7629], ["Br", "4c", 0.2296, 0.1799, 0.2445], ["Br", "4c", 0.2322, 0.4853, 0.2415]], "relaxed_in": "r²SCAN+U+rVV10 (U = 1 eV on Cr)", "starting_structure": "a calculated one from the Open Quantum Materials Database"}, "ground_state": {"method": "r²SCAN+U+rVV10", "program": "our DFT code", "energy_above_hull_meV_per_atom": 20, "magnetic_order_without_4f_moments": "ferromagnetic", "kind_of_order_is_decided_in_this_method": false}, "notes_on_the_results": {"notes": ["The remaining notes are on the crystal's structure and ground state.", "The magnetic order is undecided, since the lowest states are too close to rank with confidence.", "The gap depends on the order: in r²SCAN+U+rVV10 and on the same k-points, another state, with opposed spins and no net moment, has a gap that is 0.19 eV wider."], "on_the_method": {"known_error": "We have no test on magnets or on bands as narrow as its electrons', whose masses depend strongly on the functional and the U, and whose real carriers often hop as small polarons."}}, "run_times": {"this_property": ["Our DFT code, r²SCAN+U+rVV10 single point with band energies, 5 runs (8 atoms, 192 k-points, spin-polarised): from 15 s (bands at 76 k-points) to 2.3 min (bands at 320 k-points) on 16 vCPUs, summing to 4.5 min.", "BoltzTraP2, band interpolation and Boltzmann transport (8 atoms, 11 bands, 367 irreducible k-points): 8 s on 4 vCPUs (AMD EPYC).", "Together these used 72 vCPU-minutes."]}}